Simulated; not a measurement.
{"formula": "ZrPd6Pt", "space_group": "P4/mmm", "property": "optical response and colour of a metal", "method": {"name": "r²SCAN", "program": "dft", "known_error": "In our tests on 21 metals, its reflectance near 633 nm missed the measured one by 4 percentage points in the median, but by 19 to 28 in copper, TiN and AuAl₂, and in an earlier test by 38 in VN."}, "notes": ["The spectrum is that of independent particles, without local fields or spin–orbit coupling. The free electrons' damping isn't calculated, but taken as 0.1 eV. The transitions between bands are smeared by 0.1 eV, and their lifetimes, which would smooth peaks and dips, are left out.", "A reflectance is a flat surface's at normal incidence, and the colour is that of its mirror reflection in daylight. They and ε are means over polarisations. The film is free-standing and has that mean ε, and the sunlight is AM1.5G. The sphere is far smaller than the wavelength, and a value for a range is a mean over photon energy. The dip is the lowest clear local minimum from 390 to 750 nm, and its place is only rough.", "The lowest plasmon is taken as the first energy at which ε₁ rises through zero with an ε₂ under 2, or under 5 if that zero is sharp. The strongest peak of energy loss can lie far higher. Over 8 eV ε₁ often grazes zero, so the plasmon can be many eV wide, and another zero could have counted. Its energy hasn't been tested against measurement."], "values": {"unscreened_plasma_energy_of_free_electrons_eV": 4.08, "least_unscreened_plasma_energy_over_polarisations_eV": 3.7, "polarisation_of_plasmon_and_onset": "across c", "lowest_plasmon_eV": 8.73, "interband_onset_eV": null, "reflectance_percent": {"450 nm": 60, "550 nm": 63, "633 nm": 58, "650 nm": 57}, "permittivity_at_633_nm": {"ε1": 5.8, "ε2": 32}, "dip_in_reflectance": {"wavelength_nm": 740, "reflectance_percent": 55}, "interband_ε2": {"0.5 eV": 78, "0.75 eV": 56, "1 eV": 37, "1.25 eV": 26, "1.5 eV": 25, "2 eV": 33, "3 eV": 17, "5 eV": 6.9}, "colour_CIELAB": {"L*": 83, "a*": -3, "b*": 1, "C*": 3}, "sunlight_absorbed_by_an_opaque_piece_percent": 38, "daylight_through_a_10_nm_film_percent": 14, "width_of_hyperbolic_range_eV": 0.0, "absorption_of_a_small_sphere_in_water_um2_per_um3": {"400 to 700 nm": 11, "700 to 1350 nm": 4.8}, "mean_interband_ε2_from_800_to_2500_nm": 41}, "structure": {"cell": {"a": 5.57, "c": 4.003}, "sites": [["Zr", "1a", 0, 0, 0], ["Pd", "2f", 0, 0.5, 0], ["Pd", "4k", 0.2504, 0.2504, 0.5], ["Pt", "1c", 0.5, 0.5, 0]], "relaxed_in": "r²SCAN", "starting_structure": "a calculated one from the Alexandria database"}, "ground_state": {"method": "r²SCAN", "program": "dft", "energy_above_hull_meV_per_atom": 61, "magnetic_order": "none"}, "notes_on_the_results": {"notes": ["The free electrons' plasma energy is 4.08 eV (4.3 across c and 3.7 along c). The plasmon is given for light polarised across c, where the crystal conducts best. That polarisation's ε₁ first rises through zero at 1.42 eV, but with an ε₂ of 25 that is too damped to count as a plasmon. The lowest zero that is sharp, or has little loss, is the plasmon at 8.73 eV.", "Up to 8 eV, the mean ε₂ of the transitions between bands has a local peak of 34 at 2.1 eV. For light polarised across c, the ε₂ of the transitions between bands is already over 1 at 0.3 eV, the lowest energy that is looked at, so no onset is given. A clear window, in which it stays under 1 just above the plasmon, is looked for only where the plasmon lies under 5 eV.", "At 633 nm, depending on the polarisation, it reflects 56% across c and 63% along c, a contrast of 7 points.", "The absorption of a small sphere of it in water has no strong, clear peak between 0.5 and 5 eV, but rises to 75 μm² per μm³ by 5 eV. The sphere's plasmon needs ε₁ near −3.5 and a small ε₂.", "From 1.29 eV to 1.42 eV, ε₁ is negative for one polarisation and positive for another, and that is the widest of several such stretches. But to count as hyperbolic it has to be larger in size than ε₂ in both, and no such range is 0.05 eV wide. Within that stretch it comes nearest at 1.34 eV, where ε is −2.1 + 25i across c and 2.4 + 28i along c."]}, "run_times": {"this_property": ["r²SCAN single point with independent-particle optics (8 atoms, 448 k-points, 112-point k-mesh for the optics, 149 bands, k·p interpolation between the k-points): 2.3 min on 4 vCPUs (Intel Xeon)."]}}